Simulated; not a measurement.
{"formula": "Sr2MgTaO6", "space_group": "Fm-3m", "property": "optical response and colour of a metal", "method": {"name": "r²SCAN", "program": "dft", "known_error": "In our tests on 21 metals, its reflectance near 633 nm missed the measured one by 4 percentage points in the median, but by 19 to 28 in copper, TiN and AuAl₂, and in an earlier test by 38 in VN."}, "notes": ["The spectrum is that of independent particles, without local fields or spin–orbit coupling. The free electrons' damping isn't calculated, but taken as 0.1 eV. The transitions between bands are smeared by 0.1 eV, and their lifetimes, which would smooth peaks and dips, are left out.", "A reflectance is a flat surface's at normal incidence, and the colour is that of its mirror reflection in daylight. They and ε are means over polarisations. The film is free-standing and has that mean ε, and the sunlight is AM1.5G. The sphere is far smaller than the wavelength, and a value for a range is a mean over photon energy.", "These are the figures of the magnetic order that is given, and can change much with that order. The plasma energy and colour can be far off if the moments are false.", "The lowest plasmon is taken as the first energy at which ε₁ rises through zero with an ε₂ under 2, or under 5 if that zero is sharp. The strongest peak of energy loss can lie far higher.", "The remaining notes are on the crystal's structure and ground state.", "r²SCAN can give a metal moments that are too large, or that the real one lacks, and can choose the wrong order."], "caution": "The crystal's structure or ground state is in some doubt; see the notes after the results.", "values": {"unscreened_plasma_energy_of_free_electrons_eV": 2.01, "lowest_plasmon_eV": 1.3, "interband_onset_eV": null, "width_of_clear_window_above_plasmon_eV": 4.04, "reflectance_percent": {"450 nm": 8, "550 nm": 5, "633 nm": 3, "650 nm": 3}, "permittivity_at_633_nm": {"ε1": 2.1, "ε2": 0.24}, "interband_ε2": {"0.5 eV": 6.7, "0.75 eV": 3.5, "1 eV": 1.1, "1.25 eV": 0.4, "1.5 eV": 0.34, "2 eV": 0.16, "3 eV": 0.06, "5 eV": 0.08}, "colour_CIELAB": {"L*": 28, "a*": -3, "b*": -11, "C*": 11}, "sunlight_absorbed_by_an_opaque_piece_percent": 79, "daylight_through_a_10_nm_film_percent": 98, "absorption_of_a_small_sphere_in_water_um2_per_um3": {"400 to 700 nm": 0.74, "700 to 1350 nm": 16}, "mean_interband_ε2_from_800_to_2500_nm": 1.9}, "structure": {"cell": {"a": 8.006}, "sites": [["Sr", "8c", 0.25, 0.25, 0.25], ["Mg", "4a", 0, 0, 0], ["Ta", "4b", 0.5, 0.5, 0.5], ["O", "24e", 0.2538, 0, 0]], "relaxed_in": "r²SCAN", "starting_structure": "a calculated one from the Alexandria database"}, "ground_state": {"method": "r²SCAN", "program": "dft", "energy_above_hull_meV_per_atom": 87, "magnetic_order": "ferromagnetic"}, "notes_on_the_results": {"notes": ["With the transitions between bands, the lowest plasmon lies at 1.30 eV, where the mean ε₁ rises through zero and ε₂, with the free electrons' part, is 0.56.", "Up to 8 eV, the mean ε₂ of the transitions between bands has a local peak of 5.7 at 5.9 eV. It is already over 1 at 0.3 eV, the lowest energy that is looked at, so no onset is given. But it falls under 1 higher up. Counting only energies below 5 eV, it stays there longest from 1.02 eV, and that stretch ends at 5.34 eV. It stays under 1 from the plasmon up to 5.34 eV, which is a clear window of 4.04 eV.", "Between 0.5 and 5 eV, a small sphere of it in water absorbs with its most prominent peak at 0.99 eV, where its cross-section for each volume is 63 μm² per μm³ and ε is −3.1 + 1.6i. The sphere's plasmon needs ε₁ near −3.5 and a small ε₂.", "The remaining notes are on the crystal's structure and ground state.", "The crystal's carriers and moments are those of holes in its anions' p bands. A functional without exact exchange spreads such holes too far, and so can a hybrid on the same symmetric structure. A real crystal would probably trap them, on single anions or in bonds between two, and not be a magnetic metal."]}, "run_times": {"this_property": ["r²SCAN single point with independent-particle optics (10 atoms, 9×9×9 k-mesh, 96 bands, k·p interpolation between the k-points, spin-polarised): 65 s on 4 vCPUs (AMD EPYC)."]}}